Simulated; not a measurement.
{"formula": "NiInTiSe3", "space_group": "P2_1/m", "property": "Bader charges", "method": {"name": "r²SCAN, with Bader's analysis of the density", "program": "our DFT code", "known_error": "In our tests on over 100 crystals, our DFT code's and VASP's mean charges of an element differed by 0.01 e in the median, and by about 0.3 e at most, in perchlorates, where our DFT code's match a calculation with all the electrons."}, "notes": ["Sites are numbered by element in the order of the structure's list, and are given only where an element's atoms differ by 0.05 e or more.", "A Bader charge is not an oxidation state: in a salt it's usually smaller, and in an alloy it also counts how the atoms share the space.", "Our own script averages the atoms' charges, and gives any maximum of the density on a bond between two like atoms of a non-metal or metalloid to those atoms.", "Electrons between the atoms, as in an electride, count as an atom's unless the density has a maximum there.", "The remaining notes are on the crystal's structure and ground state.", "Without a U, r²SCAN can turn an insulating sulfide or selenide with moments into a metal, as r²SCAN did GaV₄S₈ in our tests, though most such metals had no gap in HSE06 either."], "caution": "The crystal's structure or ground state is in some doubt; see the notes after the results.", "values": {"mean_charges_e": {"Ni": 0.23, "In": 0.73, "Ti": 1.65, "Se": -0.87}, "charges_of_unlike_sites_e": {"Se1": -0.92, "Se2": -1.0, "Se3": -0.7}, "mean_basin_volumes_Å3": {"Ni": 12.4, "In": 26.3, "Ti": 9.9, "Se": 27.4}}, "structure": {"cell": {"a": 8.387, "b": 3.663, "c": 9.202, "beta": 112.21}, "sites": [["Ni", "2e", 0.0857, 0.25, 0.0988], ["In", "2e", 0.2419, 0.25, 0.7425], ["Ti", "2e", 0.7027, 0.25, 0.6728], ["Se", "2e", 0.102, 0.25, 0.3605], ["Se", "2e", 0.5359, 0.25, 0.3613], ["Se", "2e", 0.7775, 0.25, 0.9632]], "relaxed_in": "r²SCAN", "starting_structure": "a calculated one from the Alexandria database"}, "ground_state": {"method": "r²SCAN", "program": "our DFT code", "energy_above_hull_meV_per_atom": 78, "magnetic_order": "antiferromagnetic", "kind_of_order_is_decided_in_this_method": false}, "notes_on_the_results": {"notes": ["The remaining notes are on the crystal's structure and ground state.", "The magnetic order is undecided, since the lowest states are too close to rank with confidence. DFT often gives a metal weak moments that the real one lacks, so this one's may not be real."]}, "run_times": {"this_property": ["Our DFT code, r²SCAN single point with Bader charges (24 atoms, 192 k-points, spin-polarised): 2.6 min on 16 vCPUs (AMD EPYC)."]}}